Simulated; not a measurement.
{"formula": "La3PSe2", "space_group": "C2/m", "property": "electric field gradients and quadrupole couplings", "method": {"name": "r²SCAN+rVV10", "program": "dft", "known_error": "In our tests on 74 crystals, 83 quadrupole couplings of various elements lay typically 10% from the measured ones, and within 25% four times in five, though small ones can be far off."}, "notes": ["The gradients are for atoms at rest. Vzz is the tensor's principal value of largest size. A coupling is the size of eQVzz/h, for the isotope's tabulated quadrupole moment Q (Stone, IAEA, INDC(NDS)-0833, 2021). A site's number counts its element's sites in the structure's order."], "caution": "Some of these results are doubtful; see the notes after them.", "structure": {"cell": {"a": 7.415, "b": 12.847, "c": 7.463, "beta": 109.37}, "sites": [["La", "4i", 0.2639, 0, 0.7628], ["La", "8j", 0.249, 0.3285, 0.762], ["P", "4g", 0, 0.3331, 0], ["Se", "2a", 0, 0, 0], ["Se", "2d", 0, 0.5, 0.5], ["Se", "4h", 0, 0.1642, 0.5]], "relaxed_in": "r²SCAN+rVV10", "starting_structure": "a guess, made by putting other elements into another crystal's structure, and relaxing or resizing it with learned potentials"}, "values": {"sites": {"La1": {"Vzz_1e21_V_per_m2": 3.43, "asymmetry": 0.15, "Vzz_axis": "towards a neighbouring Se", "isotope": "139La", "quadrupole_coupling_size_MHz": 17.1, "highest_NQR_line_MHz": 3.66}, "La2": {"Vzz_1e21_V_per_m2": 3.51, "asymmetry": 0.18, "Vzz_axis": "towards a neighbouring Se", "isotope": "139La", "quadrupole_coupling_size_MHz": 17.5, "highest_NQR_line_MHz": 3.73}, "P": {"Vzz_1e21_V_per_m2": 0.25, "asymmetry": 0.01}, "Se1": {"Vzz_1e21_V_per_m2": 1.04, "asymmetry": 0.16}, "Se2": {"Vzz_1e21_V_per_m2": -2.26, "asymmetry": 0.04}, "Se3": {"Vzz_1e21_V_per_m2": 1.13, "asymmetry": 0.81}}}, "ground_state": {"method": "r²SCAN+rVV10", "program": "dft", "energy_above_hull_meV_per_atom": 0, "magnetic_order": "none"}, "notes_on_the_results": {"notes": ["At P, Se1, Se2 and Se3, a coarser mesh of k-points may change the gradient by up to a quarter, or by 0.04 × 10²¹ V/m² where it is small.", "Where the asymmetry is near 1, Vzz's sign and axis say little.", "The remaining notes are on the crystal's structure and ground state.", "Learned potentials relaxed some other structures of this formula and put them higher, and DFT didn't calculate them, so one may still be lower."]}, "run_times": {"this_property": ["r²SCAN+rVV10 single point with electric field gradients, 2 runs (12 atoms): 23 s (288 k-points) and 32 s (576 k-points) on 16 vCPUs (AMD EPYC)."]}}